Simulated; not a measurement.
{"series": "Wet etching of SiF₃–OSi(CH₃)₃, with 3 further water molecules", "what_changes": "the etchant", "about": "These values are gathered from the members' own records, and the series may have further members that aren't given here. A pair of members is compared in the methods that have both. The methods disagree on it if two put it in opposite orders, each by more than any stated margin, and it's otherwise too close to tell if one is within that margin. Signs are counted likewise. A percentage is null where the mean size is within the margin. Agreement between methods doesn't show that they're right.", "quantities": [{"quantity": "the free-energy barrier at 25 °C, in kJ/mol, as the largest rise from the separate reactants, their complex or an intermediate", "methods_and_checks": ["Each cluster is a free molecule, whose name gives the bond that breaks after a dash, or as atoms 1 and 2 of its SMILES, and one step's rate isn't a film's etch rate. The functionals' values are def2-TZVPD single points by PySCF 2.15.1, in SMD water unless another continuum is named, on B3LYP-D4's structures, which a learned potential proposed, and with B3LYP-D4's vibrations. Any CCSD(T) is Psi4 1.11's DLPNO, with MP2's correction to the basis limit and ωB97M-V's solvation. The separate reactants are the cluster alone, and the etchant with its waters, each at 1 mol/L but for water, which is pure. Every method's barrier is along the path whose top is the lowest found by ωB97M-V, though it may start from a minimum beside that path, and every method's highest free energy is on that same path, which needn't be the lowest by the other methods. These calculations missed their check against measurements. ωB97M-V's barriers are 13 kJ/mol (17%) off on average for molecules in water, and order 49 of 53 clearly different pairs rightly, but its differences are about as far off as the measured ones are large. Against films' etch rates it's 27 kJ/mol (30%) off for Si, Ge and their compounds, and 44 (54%) too low for metals' oxides. It orders only 24 of 35 clear pairs of films rightly, and wrongly makes nitride faster than silica in dilute HF, and Ge slower than Si in H₂O₂.", {"for": ["OH⁻", "H₃O⁺ (hydrolysis)", "water, helped by H₃PO₄"], "about": "Water's own path also runs in such a bath, so a barrier above water's doesn't mean that this etchant slows the step."}, {"for": ["HF with H₃O⁺"], "about": "The etchant's parts start together, and the cost of bringing them together from a dilute bath is left out."}], "members": [{"member": "water", "note": "Associative.", "ωB97M-V": 41.1, "PBE0-D3(BJ)": 45.0, "r²SCAN-D4": 38.5, "LC-ωPBE-D3(BJ)": 44.3, "ωB97M-V in C-PCM": 46.6}, {"member": "OH⁻", "note": "Associative.", "ωB97M-V": 74.6, "PBE0-D3(BJ)": 73.3, "r²SCAN-D4": 61.7, "LC-ωPBE-D3(BJ)": 71.9, "ωB97M-V in C-PCM": 70.3}, {"member": "H₃O⁺ (hydrolysis)", "note": "Associative. Its record lists a doubt.", "ωB97M-V": 75.6, "PBE0-D3(BJ)": 75.1, "r²SCAN-D4": 70.5, "LC-ωPBE-D3(BJ)": 77.1, "ωB97M-V in C-PCM": 92.3}, {"member": "HF", "note": "Associative.", "ωB97M-V": 43.3, "PBE0-D3(BJ)": 49.2, "r²SCAN-D4": 40.3, "LC-ωPBE-D3(BJ)": 45.6, "ωB97M-V in C-PCM": 62.0}, {"member": "F⁻", "note": "Associative.", "ωB97M-V": 47.4, "PBE0-D3(BJ)": 46.0, "r²SCAN-D4": 32.9, "LC-ωPBE-D3(BJ)": 43.8, "ωB97M-V in C-PCM": 48.0}, {"member": "HF₂⁻", "note": "Associative. Its record lists a doubt.", "ωB97M-V": 39.9, "PBE0-D3(BJ)": 40.6, "r²SCAN-D4": 34.2, "LC-ωPBE-D3(BJ)": 44.5, "ωB97M-V in C-PCM": 46.1}, {"member": "HF with H₃O⁺", "note": "Associative. Its zero leaves out the coming together of HF and H₃O⁺ from a dilute bath, whose free energy is +21 kJ/mol by ωB97M-V at 1 mol/L, from three waters round each.", "ωB97M-V": 53.8, "PBE0-D3(BJ)": 59.9, "r²SCAN-D4": 54.4, "LC-ωPBE-D3(BJ)": 59.5, "ωB97M-V in C-PCM": 80.7}, {"member": "H₃PO₄", "note": "Associative.", "ωB97M-V": 56.0, "PBE0-D3(BJ)": 55.6, "r²SCAN-D4": 49.7, "LC-ωPBE-D3(BJ)": 52.8, "ωB97M-V in C-PCM": 61.3}, {"member": "water, helped by H₃PO₄", "note": "Associative.", "ωB97M-V": 55.9, "PBE0-D3(BJ)": 58.9, "r²SCAN-D4": 53.3, "LC-ωPBE-D3(BJ)": 58.7, "ωB97M-V in C-PCM": 72.9}], "agreement": {"margin": 4.0, "all methods": {"on_each_member's_sign": {"agree": 9, "disagree": 0}, "on_each_pair's_order": {"agree": 23, "disagree": 3, "too_close_to_tell": 10}}, "PBE0-D3(BJ) against ωB97M-V": {"on_each_member's_sign": {"agree": 9, "disagree": 0}, "on_each_pair's_order": {"agree": 27, "disagree": 0, "too_close_to_tell": 9}, "mean_difference": 1.78, "mean_absolute_difference_as_percent_of_the_mean_size": 4.8, "mean_absolute_difference_in_changes_between_members_as_percent_of_their_mean_size": 23.0}, "r²SCAN-D4 against ωB97M-V": {"on_each_member's_sign": {"agree": 9, "disagree": 0}, "on_each_pair's_order": {"agree": 26, "disagree": 2, "too_close_to_tell": 8}, "mean_difference": -5.79, "mean_absolute_difference_as_percent_of_the_mean_size": 10.9, "mean_absolute_difference_in_changes_between_members_as_percent_of_their_mean_size": 36.6}, "LC-ωPBE-D3(BJ) against ωB97M-V": {"on_each_member's_sign": {"agree": 9, "disagree": 0}, "on_each_pair's_order": {"agree": 26, "disagree": 0, "too_close_to_tell": 10}, "mean_difference": 1.18, "mean_absolute_difference_as_percent_of_the_mean_size": 6.1, "mean_absolute_difference_in_changes_between_members_as_percent_of_their_mean_size": 26.6}, "ωB97M-V in C-PCM against ωB97M-V": {"on_each_member's_sign": {"agree": 9, "disagree": 0}, "on_each_pair's_order": {"agree": 23, "disagree": 2, "too_close_to_tell": 11}, "mean_difference": 10.3, "mean_absolute_difference_as_percent_of_the_mean_size": 20.8, "mean_absolute_difference_in_changes_between_members_as_percent_of_their_mean_size": 77.1}}}, {"quantity": "the path's highest free energy above the separate reactants at 25 °C, in kJ/mol", "methods_and_checks": ["Each cluster is a free molecule, whose name gives the bond that breaks after a dash, or as atoms 1 and 2 of its SMILES, and one step's rate isn't a film's etch rate. The functionals' values are def2-TZVPD single points by PySCF 2.15.1, in SMD water unless another continuum is named, on B3LYP-D4's structures, which a learned potential proposed, and with B3LYP-D4's vibrations. Any CCSD(T) is Psi4 1.11's DLPNO, with MP2's correction to the basis limit and ωB97M-V's solvation. The separate reactants are the cluster alone, and the etchant with its waters, each at 1 mol/L but for water, which is pure. Every method's barrier is along the path whose top is the lowest found by ωB97M-V, though it may start from a minimum beside that path, and every method's highest free energy is on that same path, which needn't be the lowest by the other methods. These calculations missed their check against measurements. ωB97M-V's barriers are 13 kJ/mol (17%) off on average for molecules in water, and order 49 of 53 clearly different pairs rightly, but its differences are about as far off as the measured ones are large. Against films' etch rates it's 27 kJ/mol (30%) off for Si, Ge and their compounds, and 44 (54%) too low for metals' oxides. It orders only 24 of 35 clear pairs of films rightly, and wrongly makes nitride faster than silica in dilute HF, and Ge slower than Si in H₂O₂.", {"for": ["OH⁻", "H₃O⁺ (hydrolysis)", "water, helped by H₃PO₄"], "about": "Water's own path also runs in such a bath, so a barrier above water's doesn't mean that this etchant slows the step."}, {"for": ["HF with H₃O⁺"], "about": "The etchant's parts start together, and the cost of bringing them together from a dilute bath is left out."}], "members": [{"member": "water", "ωB97M-V": 41.1, "PBE0-D3(BJ)": 45.0, "r²SCAN-D4": 38.5, "LC-ωPBE-D3(BJ)": 44.3, "ωB97M-V in C-PCM": 46.6}, {"member": "OH⁻", "ωB97M-V": 34.9, "PBE0-D3(BJ)": 37.2, "r²SCAN-D4": 32.2, "LC-ωPBE-D3(BJ)": 37.9, "ωB97M-V in C-PCM": 44.3}, {"member": "H₃O⁺ (hydrolysis)", "ωB97M-V": 75.6, "PBE0-D3(BJ)": 75.1, "r²SCAN-D4": 70.5, "LC-ωPBE-D3(BJ)": 77.1, "ωB97M-V in C-PCM": 92.3}, {"member": "HF", "ωB97M-V": 43.3, "PBE0-D3(BJ)": 49.2, "r²SCAN-D4": 40.3, "LC-ωPBE-D3(BJ)": 45.6, "ωB97M-V in C-PCM": 62.0}, {"member": "F⁻", "ωB97M-V": 34.8, "PBE0-D3(BJ)": 38.1, "r²SCAN-D4": 31.4, "LC-ωPBE-D3(BJ)": 37.0, "ωB97M-V in C-PCM": 43.9}, {"member": "HF₂⁻", "ωB97M-V": 39.9, "PBE0-D3(BJ)": 40.6, "r²SCAN-D4": 34.2, "LC-ωPBE-D3(BJ)": 44.5, "ωB97M-V in C-PCM": 46.1}, {"member": "HF with H₃O⁺", "ωB97M-V": 53.8, "PBE0-D3(BJ)": 59.9, "r²SCAN-D4": 54.4, "LC-ωPBE-D3(BJ)": 59.5, "ωB97M-V in C-PCM": 80.7}, {"member": "H₃PO₄", "ωB97M-V": 56.0, "PBE0-D3(BJ)": 55.6, "r²SCAN-D4": 49.7, "LC-ωPBE-D3(BJ)": 52.8, "ωB97M-V in C-PCM": 61.3}, {"member": "water, helped by H₃PO₄", "ωB97M-V": 55.9, "PBE0-D3(BJ)": 58.9, "r²SCAN-D4": 53.3, "LC-ωPBE-D3(BJ)": 58.7, "ωB97M-V in C-PCM": 72.9}], "agreement": {"margin": 4.0, "all methods": {"on_each_member's_sign": {"agree": 9, "disagree": 0}, "on_each_pair's_order": {"agree": 24, "disagree": 0, "too_close_to_tell": 12}}, "PBE0-D3(BJ) against ωB97M-V": {"on_each_member's_sign": {"agree": 9, "disagree": 0}, "on_each_pair's_order": {"agree": 27, "disagree": 0, "too_close_to_tell": 9}, "mean_difference": 2.7, "mean_absolute_difference_as_percent_of_the_mean_size": 6.0, "mean_absolute_difference_in_changes_between_members_as_percent_of_their_mean_size": 19.4}, "r²SCAN-D4 against ωB97M-V": {"on_each_member's_sign": {"agree": 9, "disagree": 0}, "on_each_pair's_order": {"agree": 27, "disagree": 0, "too_close_to_tell": 9}, "mean_difference": -3.42, "mean_absolute_difference_as_percent_of_the_mean_size": 7.4, "mean_absolute_difference_in_changes_between_members_as_percent_of_their_mean_size": 15.7}, "LC-ωPBE-D3(BJ) against ωB97M-V": {"on_each_member's_sign": {"agree": 9, "disagree": 0}, "on_each_pair's_order": {"agree": 29, "disagree": 0, "too_close_to_tell": 7}, "mean_difference": 2.46, "mean_absolute_difference_as_percent_of_the_mean_size": 6.5, "mean_absolute_difference_in_changes_between_members_as_percent_of_their_mean_size": 17.6}, "ωB97M-V in C-PCM against ωB97M-V": {"on_each_member's_sign": {"agree": 9, "disagree": 0}, "on_each_pair's_order": {"agree": 24, "disagree": 0, "too_close_to_tell": 12}, "mean_difference": 12.8, "mean_absolute_difference_as_percent_of_the_mean_size": 26.4, "mean_absolute_difference_in_changes_between_members_as_percent_of_their_mean_size": 57.2}}}, {"quantity": "the free energy of the whole reaction with the neutral reagent, between separate molecules with no explicit water at 25 °C, in kJ/mol", "methods_and_checks": ["Each cluster is a free molecule, whose name gives the bond that breaks after a dash, or as atoms 1 and 2 of its SMILES, and one step's rate isn't a film's etch rate. The functionals' values are def2-TZVPD single points by PySCF 2.15.1, in SMD water unless another continuum is named, on B3LYP-D4's structures, which a learned potential proposed, and with B3LYP-D4's vibrations. Any CCSD(T) is Psi4 1.11's DLPNO, with MP2's correction to the basis limit and ωB97M-V's solvation. The separate reactants are the cluster alone, and the etchant with its waters, each at 1 mol/L but for water, which is pure.", "Against eight measured equilibria, ωB97M-V's net reactions are 28 kJ/mol (109%) too favourable for the four in which HF replaces a borate's OH, and 6 (47%) off on average for the rest.", {"for": ["HF"], "about": "Against the NBS tables (Wagman et al., J. Phys. Chem. Ref. Data 11, Suppl. 2, 1982), ωB97M-V in SMD hydrates a lone HF 14 kJ/mol (43%) too weakly, and a water 4 kJ/mol (16%) too strongly, which by itself makes the side with HF too high."}], "members": [{"member": "water", "ωB97M-V": 12.1, "PBE0-D3(BJ)": 13.1, "r²SCAN-D4": 11.1, "LC-ωPBE-D3(BJ)": 15.2, "CCSD(T)": 12.7, "ωB97M-V in C-PCM": 12.1}, {"member": "HF", "ωB97M-V": 0.4, "PBE0-D3(BJ)": 2.4, "r²SCAN-D4": -3.7, "LC-ωPBE-D3(BJ)": 5.7, "CCSD(T)": -1.7, "ωB97M-V in C-PCM": 2.8}, {"member": "H₃PO₄", "ωB97M-V": 36.5, "PBE0-D3(BJ)": 37.1, "r²SCAN-D4": 36.0, "LC-ωPBE-D3(BJ)": 38.2, "CCSD(T)": 35.3, "ωB97M-V in C-PCM": 37.3}], "agreement": {"margin": 4.0, "all methods": {"on_each_member's_sign": {"agree": 2, "disagree": 0, "too_close_to_tell": 1}, "on_each_pair's_order": {"agree": 3, "disagree": 0}}, "PBE0-D3(BJ) against ωB97M-V": {"on_each_member's_sign": {"agree": 2, "disagree": 0, "too_close_to_tell": 1}, "on_each_pair's_order": {"agree": 3, "disagree": 0}, "mean_difference": 1.2, "mean_absolute_difference_as_percent_of_the_mean_size": 7.3, "mean_absolute_difference_in_changes_between_members_as_percent_of_their_mean_size": 3.9}, "r²SCAN-D4 against ωB97M-V": {"on_each_member's_sign": {"agree": 2, "disagree": 0, "too_close_to_tell": 1}, "on_each_pair's_order": {"agree": 3, "disagree": 0}, "mean_difference": -1.87, "mean_absolute_difference_as_percent_of_the_mean_size": 11.4, "mean_absolute_difference_in_changes_between_members_as_percent_of_their_mean_size": 10.0}, "LC-ωPBE-D3(BJ) against ωB97M-V": {"on_each_member's_sign": {"agree": 2, "disagree": 0, "too_close_to_tell": 1}, "on_each_pair's_order": {"agree": 3, "disagree": 0}, "mean_difference": 3.37, "mean_absolute_difference_as_percent_of_the_mean_size": 20.6, "mean_absolute_difference_in_changes_between_members_as_percent_of_their_mean_size": 10.0}, "CCSD(T) against ωB97M-V": {"on_each_member's_sign": {"agree": 2, "disagree": 0, "too_close_to_tell": 1}, "on_each_pair's_order": {"agree": 3, "disagree": 0}, "mean_difference": -0.9, "mean_absolute_difference_as_percent_of_the_mean_size": 8.0, "mean_absolute_difference_in_changes_between_members_as_percent_of_their_mean_size": 7.5}, "ωB97M-V in C-PCM against ωB97M-V": {"on_each_member's_sign": {"agree": 2, "disagree": 0, "too_close_to_tell": 1}, "on_each_pair's_order": {"agree": 3, "disagree": 0}, "mean_difference": 1.07, "mean_absolute_difference_as_percent_of_the_mean_size": 6.5, "mean_absolute_difference_in_changes_between_members_as_percent_of_their_mean_size": 6.6}}}]}